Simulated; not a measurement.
{"fragment": "CH3CH2CH2CH3", "formula": "C4H10", "face": "tetragonal MoSi₂(110)", "about": "Part of a network of reactions for the thermal atomic layer deposition of MoSi2 on itself. The slab was cut from the crystal at rev-vdW-DF2's lattice (a = 3.215, c = 7.867 Å), and is 6.8 Å thick, with its lowest 50% of atoms held and Mo and Si outermost. In rev-vdW-DF2 its surface energy is 8% above that of the lowest face that was tried, (112), at chemical potentials midway between those of the film's equilibria with its two neighbouring solids. In rev-vdW-DF2's tests of this slab with Cl, CO and an adatom, a finer k-mesh than the energies' moved an energy of adsorption by up to 0.005 eV (0.2%), a wider cell (where the site was the same) by 0.007 eV (0.3%), and more held layers by 0.04 eV (2.1%), where the percentages are of those energies' mean size. The film is taken to be this form of the crystal, though it may grow in another, or be amorphous.", "method": "Plane-wave PAW DFT. rev-vdW-DF2 made the structures and vibrations, from starts that learned potentials proposed, and r²SCAN+rVV10, optB88-vdW and RPBE are single points on those structures. optB88-vdW is close kin to rev-vdW-DF2, so their agreement shows little, and RPBE has no dispersion, so it binds large fragments too weakly. A star marks what is adsorbed. Each fragment is alone in its cell on a clean face, where a film that grows is crowded and rough. Energies are electronic, with no zero-point energy unless they say so. The slab is Mo28Si56, with its lowest 42 atoms held, in a cell of 1.25 nm² by 25 Å, with a dipole correction. Its k-mesh is 2×2 shifted for structures and 3×3 for energies, which are extrapolated from a Gaussian smearing of 0.2 eV. Each energy had a search for lower electronic states. rev-vdW-DF2's also tested for a magnet, and the other methods have spin only where it found one. Free molecules and solids were relaxed in rev-vdW-DF2 too, in cells and meshes of their own, and each method has one cutoff for them and the slab. Atoms count as bonded within 1.22 times the sum of their covalent radii plus 0.1 Å, and hollows of different stacking aren't told apart. Wavenumbers are with the slab held still, so by the reduced mass the stretch of a bond to one of its atoms is too low, by up to about half where that atom is much the lighter.", "search": "The learned potential PET-MAD relaxed 112 starts, which were made by docking it at random sites. It then tried 64 changes to the lowest. Another learned potential relaxed 144 more starts. DFT relaxed 5 of the proposed structures.", "known_errors": ["Against 9 binding energies of H, O and small molecules on Ru, Rh and Ir, derived from measurements, the mean absolute error was 0.33 eV (29% of the mean size) in rev-vdW-DF2, 0.49 (43%) in r²SCAN+rVV10, 0.33 (29%) in optB88-vdW and 0.29 (25%) in RPBE. In rev-vdW-DF2, all of them were too strong. RPBE's error is mostly that of NH₃ and two alkanes, which it binds too weakly or not at all. In rev-vdW-DF2, 7 differences between them of over 0.2 eV (0.61 on average) were 25% off, and 100% had the right sign. So rev-vdW-DF2 missed our pass mark (0.2 eV and 25%, with differences under 50% off and 85% right in sign). Trends between faces are barely tested. No measured case had a halogen, a precursor or a large ligand, or was on Mo or a compound.", "A random 75 early fragments were searched again, about three times as hard and from another seed. In rev-vdW-DF2 that found a state over 0.1 eV lower (3% of a mean formation energy) in 6 of them, by at most 0.8 eV. The larger ones among them had had about 50 to 65 starts on PET-MAD, where later ones have 112."], "adsorption_energy_eV": {"reaction": "CH3CH2CH2CH3(g) → CH3CH2CH2CH3*", "rev-vdW-DF2": -0.56, "r²SCAN+rVV10": -0.61, "optB88-vdW": -0.62, "RPBE": 0.35, "range": "0.97 eV, 181% of their mean size (0.06 eV without RPBE)", "signs": "differ, but only by RPBE's"}, "formation_energy_eV": {"reaction": "4 CH4(g) → CH3CH2CH2CH3* + 3 H2(g)", "rev-vdW-DF2": 1.4, "r²SCAN+rVV10": 1.6, "optB88-vdW": 1.34, "RPBE": 2.74, "range": "1.40 eV, 79% of their mean size (0.26 eV without RPBE)", "signs": "agree"}, "desorption": {"about": "Whole, by detailed balance with an ideal gas, assuming that every collision sticks with no barrier, on 15 sites a nm². It may react sooner. The adsorbate's atoms vibrate harmonically on a rigid slab, with imaginary modes and those under 50 cm⁻¹ raised to that, which understates the entropy of what is loosely bound.", "°C": [200, 300, 400], "rev-vdW-DF2_zero_point_change_on_adsorbing_eV": -0.02, "free_energy_of_adsorption_at_10_Pa_eV": {"rev-vdW-DF2": [0.61, 0.85, 1.09], "r²SCAN+rVV10": [0.55, 0.79, 1.03], "optB88-vdW": [0.54, 0.79, 1.02]}, "log10_rate_constant_per_s": {"rev-vdW-DF2": [10.5, 11.5, 12.1], "r²SCAN+rVV10": [9.9, 11.0, 11.7], "optB88-vdW": [9.8, 10.9, 11.6], "range": [0.7, 0.6, 0.5]}, "unbound_at_this_structure_or_too_weakly_bound_for_a_rate_in": ["RPBE"]}, "in_rev-vdW-DF2": {"bonded": "no bond to the slab", "bonds_to_the_slab_Å": "none, and the nearest contact is 2.29 Å", "own_bonds_Å": {"C1–C5": 1.52, "C5–C8": 1.53, "C8–C11": 1.52}, "bader_charge_e": -0.03, "bader_charges_e": {"C1": 0.03, "C5": 0.05, "C8": 0.05, "C11": 0.03}, "work_function_eV": {"clean": 4.45, "with_it": 3.96}, "largest_move_of_a_slab_atom_Å": 0.05, "wavenumbers_cm-1": "37 53 68 89 92 177 189 249 282 326 418 679 746 818 906 948 996 1048 1122 1126 1222 1271 1277 1315 1317 1339 1387 1392 1418 1420 1429 1437 2694 2704 2888 2892 2933 2948 2962 2966 3018 3019", "poses_and_their_eV_above_it_on_the_structures_mesh": [["no bond to the slab", 0.0], ["H to 1 Mo", 0.01]], "structure_Å": "C1 0.00 0.00 3.17; H2 0.62 -0.54 3.90; H3 0.49 -0.21 2.18; H4 -1.00 -0.45 3.16; C5 -0.03 1.50 3.43; H6 -0.65 1.99 2.66; H7 -0.55 1.70 4.39; C8 1.36 2.14 3.44; H9 1.87 1.93 4.39; H10 1.98 1.67 2.65; C11 1.32 3.65 3.19; H12 0.70 4.18 3.93; H13 0.84 3.87 2.20; H14 2.32 4.10 3.20"}, "run_times": ["a search for a fragment's poses with the learned potential PET-MAD (98 atoms): 597 s on 16 vCPUs (Intel Xeon).", "relaxations with a learned potential, and not DFT (98 atoms): 32 s on one shared H100.", "rev-vdW-DF2 relaxation of a slab, 6 runs (84 to 98 atoms): 23 to 795 s each on 16 vCPUs (AMD EPYC, Intel Xeon).", "rev-vdW-DF2 single point on a slab, with a search for lower electronic states, 3 runs (84 to 98 atoms): 23 to 337 s each on 16 vCPUs (AMD EPYC).", "r²SCAN+rVV10 single point on a slab, with a search for lower electronic states, 2 runs (84 to 98 atoms): 89 to 136 s each on 16 vCPUs (AMD EPYC).", "optB88-vdW single point on a slab, with a search for lower electronic states, 2 runs (84 to 98 atoms): 34 to 116 s each on 16 vCPUs (AMD EPYC, Intel Xeon).", "RPBE single point on a slab, with a search for lower electronic states, 2 runs (84 to 98 atoms): 35 to 37 s each on 16 vCPUs (AMD EPYC).", "rev-vdW-DF2 force constants of an adsorbate by finite differences in the DFT code, 3 runs (98 atoms): 397 to 476 s each on 16 vCPUs (AMD EPYC, Intel Xeon)."]}